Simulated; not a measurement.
{"material": "amorphous SiO₂/largely crystalline HfO₂ with an oxide layer of Mg, at 10.9×10¹⁴ cations/cm²", "family": "thinner and thicker dipole layers between amorphous silica and largely crystalline hafnia", "design": {"dopant": "Mg", "codopant": null, "share": 50, "cations": 12}, "added_cations_1e14_per_cm2": {"Mg": 10.88}, "method": "Learned potentials made this structure. NEP89 quenched the two films, and PET-MAD relaxed them, and then, with every mass set to 25 u, melted the middle of the stack at 5000 K, held it at 3200 K for 4.5 ps, cooled it to 1400 K in 9 ps and then to 100 K, and relaxed it. r²SCAN at 500 eV (PAW, Γ point, dipole correction) then relaxed it for up to 12 steps, towards 0.12 eV/Å. Atoms tagged 0 stayed where the potentials put them, and those tagged 2 moved as one body. The undoped stacks' and crystalline oxides' values were calculated beforehand in the DFT code, with the same PAW files. A threshold shift is the vacuum step of a blank, which is the same stack with a layer of HfO₂, less this stack's. The blank's layer has as many cations as this one. What HSE06 adds to the blank is taken from a blank with eight. No cell was tested for whether bonds still join the silica to the hafnia.", "check_against_measurements": "At this dose the method failed its check. With La, Al and Y, mean shifts from the blank were 0.37 V off, where predicting no shift gives 0.29, though the three came out in the measured order. From the stack with no layer, which wasn't the check's zero, they were 0.20 V off. The measured values were interpolated or scaled from other doses, and the other elements and quantities are unchecked at this one. Measured with Mg alone, in other stacks: −0.2 V (Ritzenthaler et al., ICICDT 2015) and −0.5 V (Sato et al., VLSI Symposium 2008), both at unknown doses.", "limits": "There is no silicon channel, gate metal or fixed charge, and the layer was put at the interface by hand. The potentials have no explicit long-range electrostatics. PET-MAD's energies favour large dipoles more than r²SCAN's do, so it probably exaggerates differences between layers. The slab's free faces can set its gap. The melt's height is fixed by an assumed volume for each oxide, which the added thickness mostly repeats.", "note": "This is one small glass. Its step scatters from glass to glass by 0.6 to 1.2 V, depending on the layer, so only the mean of many is a prediction. A state's shares are as the DFT code divides it among the atoms, and another division would give other shares.", "zero_of_the_shifts": "The blank only adds HfO₂ to HfO₂, which should shift nothing, yet its vacuum step lies 0.41 ± 0.05 V from that of the stack with no layer, for an unknown cause. So the zero of these shifts is unsure by about that much, and those from the blank were mostly more negative than the measured ones.", "threshold_shift_of_all_cells_V": {"mean": -0.498, "standard_error": 0.091, "cells": 128, "mean_from_the_stack_with_no_layer": -0.088}, "r2SCAN": {"vacuum_step_hafnia_less_silica_eV": -1.041, "slab_gap_eV": 4.228, "highest_filled_state_shares": {"Si": 0.0, "O": 0.93, "Hf": 0.02, "Mg": 0.05}, "lowest_empty_state_shares": {"Si": 0.0, "O": 0.4, "Hf": 0.6, "Mg": 0.0}, "threshold_shift_V": -0.684, "largest_force_left_eV_per_angstrom": 0.286, "dopants": {"Mg": {"effective_coordination_number": 4.17, "oxygen_bond_angstrom": 2.029, "share_of_its_oxygens_on_Si": 0.43, "share_of_its_oxygens_on_Hf": 0.53}}, "Si_O_Si_bridges": 42, "oxygens_on_one_Si": 12, "O_O_bonds": 0}, "structure_from_the_learned_potentials": {"cell_angstrom": [10.5, 10.5, 29.0], "elements": "Si Si O O O O Si Si O Si Si Si O O Si O O O O O Si Si Si O Si Si O O Si Si O Si O O O O O Si Si O O O O O O O O O O O Si O Si O O O Si O O O Si O O O O O O O O Si Si O O O O O O O O Hf Hf O Hf Hf O O Hf O O Hf Hf O O O Hf O O O O O O O Hf O O Hf Hf Hf Hf O O Hf Hf O O O Hf Hf O O O O O O Hf O O Hf Hf O O O O Hf O O Hf O O O Hf O Hf O O Mg Mg Mg Mg Mg Mg Mg Mg O O O O O Mg O Mg O Mg O O O O Mg", "tags": "010100010111011111010101011000001110111100011011101101011010000110011010122222112222222112211212121211111112222112212221112122121212211111221111111111111111111111111111", "positions_angstrom": [[0.085, 1.847, 6.378], [0.929, 7.993, 9.337], [5.733, 1.923, 9.04], [1.333, 2.868, 11.74], [9.48, 2.924, 5.746], [9.494, 8.159, 6.318], [8.336, 3.964, 6.373], [0.46, 8.724, 12.404], [6.788, 7.422, 6.088], [2.95, 2.649, 11.392], [6.821, 1.908, 10.237], [2.97, 10.355, 12.404], [6.843, 3.628, 5.799], [4.835, 6.605, 11.98], [4.987, 8.037, 11.376], [2.064, 5.049, 13.891], [6.987, 4.798, 12.903], [7.904, 7.609, 13.833], [8.656, 5.58, 6.269], [8.363, 7.775, 10.943], [0.212, 9.227, 6.669], [0.012, 3.745, 11.422], [4.4, 2.756, 8.645], [9.039, 3.361, 12.167], [8.275, 7.118, 6.75], [8.763, 6.764, 9.759], [0.9, 8.606, 10.836], [4.267, 8.167, 5.306], [3.259, 9.254, 6.056], [3.869, 7.798, 8.425], [1.657, 8.867, 5.945], [5.261, 3.991, 6.06], [6.866, 0.835, 17.078], [8.277, 5.387, 10.46], [9.4, 9.266, 12.608], [4.216, 2.88, 5.435], [3.882, 9.136, 11.862], [6.659, 10.481, 15.698], [8.002, 8.395, 12.376], [3.53, 3.214, 9.966], [1.594, 2.156, 5.828], [10.28, 0.24, 6.182], [2.362, 7.375, 8.853], [4.846, 8.025, 9.736], [1.501, 9.873, 12.943], [8.092, 7.309, 8.37], [8.345, 1.701, 9.624], [2.979, 1.018, 11.28], [6.709, 3.454, 10.762], [3.715, 9.208, 7.627], [7.758, 4.33, 11.582], [10.054, 8.172, 15.506], [5.203, 6.975, 5.985], [7.868, 6.579, 16.13], [8.313, 3.641, 7.954], [7.781, 9.266, 16.012], [8.539, 7.884, 15.382], [0.012, 2.103, 7.979], [10.344, 6.778, 9.383], [4.516, 6.73, 7.425], [3.172, 1.799, 6.106], [5.078, 5.465, 5.36], [3.427, 1.845, 7.716], [0.291, 5.242, 11.917], [10.184, 3.649, 9.865], [3.462, 0.288, 5.549], [4.916, 3.97, 7.672], [3.783, 0.438, 13.672], [6.512, 0.954, 11.431], [9.313, 2.744, 8.847], [0.62, 5.699, 13.46], [0.502, 9.185, 8.287], [6.984, 0.758, 14.328], [4.381, 4.355, 21.881], [1.905, 2.6, 23.639], [4.714, 6.105, 23.693], [9.964, 2.598, 23.693], [1.905, 6.102, 23.639], [1.764, 5.903, 16.509], [7.64, 6.2, 18.252], [3.271, 9.602, 22.166], [7.154, 9.603, 23.637], [5.859, 7.851, 23.267], [0.607, 4.347, 23.268], [4.381, 0.853, 21.882], [1.853, 7.852, 21.68], [0.606, 7.848, 23.267], [1.353, 4.077, 18.498], [3.674, 6.124, 20.067], [0.61, 0.848, 23.268], [8.522, 9.601, 22.166], [3.676, 9.603, 20.081], [6.516, 4.522, 17.818], [9.634, 0.849, 21.881], [2.743, 2.664, 17.626], [7.104, 7.848, 21.68], [1.732, 10.091, 16.504], [1.905, 9.6, 23.639], [8.842, 9.634, 20.083], [7.155, 6.104, 23.64], [3.187, 8.03, 15.374], [9.254, 0.548, 18.015], [5.186, 4.29, 19.566], [0.868, 9.623, 19.904], [3.77, 2.674, 20.04], [10.338, 7.878, 19.692], [10.202, 4.42, 19.62], [3.27, 6.104, 22.166], [5.856, 0.851, 23.268], [4.713, 9.601, 23.692], [7.151, 2.6, 23.638], [2.318, 9.787, 18.456], [7.77, 9.588, 18.272], [9.964, 6.099, 23.69], [1.854, 4.351, 21.683], [5.032, 5.565, 14.945], [8.52, 2.598, 22.167], [8.521, 6.099, 22.165], [4.711, 2.604, 23.694], [3.907, 2.775, 15.985], [0.826, 6.124, 19.844], [9.192, 2.256, 15.939], [9.631, 4.347, 21.882], [9.349, 2.616, 20.057], [3.271, 2.603, 22.166], [7.103, 0.85, 21.681], [6.158, 9.781, 19.481], [5.856, 4.352, 23.269], [7.785, 2.806, 17.268], [7.101, 4.353, 21.683], [6.149, 6.12, 19.719], [1.854, 0.853, 21.681], [9.632, 7.85, 21.878], [5.05, 7.877, 19.628], [7.006, 3.525, 15.559], [8.835, 6.024, 19.994], [4.985, 0.968, 19.688], [1.29, 1.253, 18.522], [4.382, 7.853, 21.879], [9.964, 9.599, 23.692], [10.223, 0.786, 19.735], [1.269, 7.928, 18.186], [2.334, 6.048, 18.443], [3.807, 0.82, 18.082], [6.399, 8.82, 12.118], [5.705, 0.189, 12.91], [0.24, 1.107, 16.588], [3.141, 6.179, 15.013], [2.716, 3.141, 14.464], [0.267, 4.428, 16.207], [8.109, 2.442, 14.287], [4.935, 4.938, 12.864], [7.136, 5.456, 14.706], [3.9, 4.485, 18.001], [6.238, 2.476, 19.198], [3.765, 7.861, 18.098], [3.758, 3.283, 12.646], [5.26, 9.713, 15.702], [5.192, 4.151, 16.3], [8.955, 7.902, 18.228], [4.891, 7.932, 16.437], [1.385, 2.72, 16.067], [3.328, 9.973, 15.3], [10.014, 5.183, 14.514], [6.369, 7.851, 17.918], [0.742, 7.34, 13.21], [9.151, 4.439, 17.847], [1.316, 8.004, 16.146]]}, "structure_after_r2SCAN": {"cell_angstrom": [10.5, 10.5, 29.0], "elements": "Si Si O O O O Si Si O Si Si Si O O Si O O O O O Si Si Si O Si Si O O Si Si O Si O O O O O Si Si O O O O O O O O O O O Si O Si O O O Si O O O Si O O O O O O O O Si Si O O O O O O O O Hf Hf O Hf Hf O O Hf O O Hf Hf O O O Hf O O O O O O O Hf O O Hf Hf Hf Hf O O Hf Hf O O O Hf Hf O O O O O O Hf O O Hf Hf O O O O Hf O O Hf O O O Hf O Hf O O Mg Mg Mg Mg Mg Mg Mg Mg O O O O O Mg O Mg O Mg O O O O Mg", "tags": "010100010111011111010101011000001110111100011011101101011010000110011010122222112222222112211212121211111112222112212221112122121212211111221111111111111111111111111111", "positions_angstrom": [[0.085, 1.847, 6.378], [0.949, 8.003, 9.297], [5.733, 1.923, 9.04], [1.425, 3.166, 11.789], [9.48, 2.924, 5.746], [9.494, 8.159, 6.318], [8.336, 3.964, 6.373], [0.505, 9.036, 12.224], [6.788, 7.422, 6.088], [3.005, 2.921, 11.306], [6.814, 1.878, 10.256], [3.012, 10.7, 12.285], [6.843, 3.628, 5.799], [4.436, 6.977, 12.249], [4.934, 8.25, 11.403], [2.217, 5.492, 13.639], [7.076, 5.266, 12.653], [8.121, 7.99, 13.709], [8.656, 5.58, 6.269], [8.534, 7.667, 10.953], [0.212, 9.227, 6.669], [0.074, 3.953, 11.376], [4.4, 2.756, 8.645], [9.106, 3.609, 12.174], [8.275, 7.118, 6.75], [8.83, 6.741, 9.69], [0.983, 8.747, 10.709], [4.267, 8.167, 5.306], [3.259, 9.254, 6.056], [3.869, 7.798, 8.425], [1.657, 8.867, 5.945], [5.261, 3.991, 6.06], [7.148, 1.36, 16.798], [8.268, 5.318, 10.205], [9.431, 9.56, 12.272], [4.216, 2.88, 5.435], [4.002, 9.518, 11.797], [7.044, 11.042, 15.395], [8.086, 8.581, 12.176], [3.549, 3.439, 9.861], [1.594, 2.156, 5.828], [10.28, 0.24, 6.182], [2.362, 7.375, 8.853], [4.794, 7.986, 9.784], [1.518, 10.216, 12.72], [8.092, 7.309, 8.37], [8.345, 1.734, 9.656], [2.998, 1.309, 11.107], [6.726, 3.39, 10.941], [3.715, 9.208, 7.627], [7.795, 4.451, 11.478], [10.397, 8.776, 15.129], [5.203, 6.975, 5.985], [8.287, 7.132, 15.947], [8.313, 3.641, 7.954], [8.158, 9.844, 15.718], [8.886, 8.431, 15.167], [0.012, 2.103, 7.979], [10.398, 6.765, 9.303], [4.516, 6.73, 7.425], [3.172, 1.799, 6.106], [5.078, 5.465, 5.36], [3.427, 1.845, 7.716], [0.316, 5.495, 11.739], [10.221, 3.637, 9.858], [3.462, 0.288, 5.549], [4.916, 3.97, 7.672], [3.781, 0.944, 13.494], [6.471, 0.811, 11.331], [9.313, 2.744, 8.847], [0.733, 6.04, 13.246], [0.502, 9.185, 8.287], [7.318, 1.388, 14.061], [4.828, 5.031, 21.55], [2.351, 3.276, 23.308], [5.16, 6.781, 23.361], [10.41, 3.274, 23.362], [2.351, 6.778, 23.308], [2.029, 6.582, 16.174], [8.024, 6.856, 18.006], [3.717, 10.278, 21.834], [7.6, 10.279, 23.306], [6.305, 8.527, 22.936], [1.054, 5.023, 22.937], [4.828, 1.529, 21.551], [2.3, 8.528, 21.349], [1.053, 8.524, 22.936], [1.696, 4.708, 18.154], [4.061, 6.762, 19.731], [1.056, 1.524, 22.937], [8.968, 10.277, 21.834], [4.031, 10.235, 19.71], [6.844, 5.216, 17.576], [10.08, 1.525, 21.55], [3.089, 3.319, 17.328], [7.55, 8.524, 21.349], [2.028, 10.736, 16.241], [2.351, 10.276, 23.308], [9.198, 10.293, 19.771], [7.602, 6.779, 23.309], [3.449, 8.697, 14.942], [9.61, 1.152, 17.704], [5.526, 5.004, 19.261], [1.206, 10.307, 19.648], [4.175, 3.329, 19.704], [10.736, 8.533, 19.375], [10.597, 5.088, 19.314], [3.716, 6.78, 21.835], [6.303, 1.527, 22.937], [5.159, 10.277, 23.361], [7.598, 3.276, 23.306], [2.611, 10.505, 18.19], [8.119, 10.209, 17.992], [10.411, 6.775, 23.359], [2.3, 5.027, 21.351], [5.392, 6.448, 14.882], [8.967, 3.274, 21.836], [8.967, 6.775, 21.834], [5.157, 3.28, 23.363], [4.222, 3.471, 15.666], [1.234, 6.784, 19.476], [9.479, 2.862, 15.75], [10.078, 5.023, 21.551], [9.712, 3.286, 19.732], [3.717, 3.279, 21.834], [7.55, 1.526, 21.35], [6.51, 10.434, 19.207], [6.302, 5.028, 22.938], [8.063, 3.476, 17.039], [7.547, 5.028, 21.352], [6.53, 6.802, 19.469], [2.3, 1.529, 21.35], [10.078, 8.526, 21.547], [5.4, 8.52, 19.234], [7.286, 4.162, 15.331], [9.26, 6.704, 19.699], [5.366, 1.62, 19.309], [1.645, 1.919, 18.254], [4.829, 8.529, 21.548], [10.41, 10.274, 23.361], [10.546, 1.449, 19.414], [1.685, 8.639, 17.901], [2.716, 6.72, 18.038], [4.162, 1.459, 17.704], [6.459, 8.761, 11.936], [5.749, 0.542, 13.035], [0.539, 1.726, 16.31], [3.465, 6.963, 14.158], [2.884, 3.658, 14.255], [0.575, 5.036, 16.015], [8.439, 3.034, 14.123], [5.099, 5.196, 12.567], [7.507, 6.052, 14.456], [4.237, 5.136, 17.694], [6.627, 3.102, 18.806], [4.195, 8.346, 17.65], [3.897, 3.62, 12.463], [5.673, 10.216, 15.118], [5.476, 4.89, 16.046], [9.365, 8.554, 17.914], [5.204, 8.258, 15.87], [1.676, 3.31, 15.821], [3.684, 10.594, 15.205], [10.126, 5.562, 14.308], [6.786, 8.516, 17.638], [0.852, 7.657, 13.005], [9.482, 5.073, 17.586], [1.657, 8.622, 15.828]]}, "run_times": ["melt and quench of 2 cells with the learned potential PET-MAD, 64 runs (168 atoms): 2,048 to 5,435 s each on 4 vCPUs (AMD EPYC, Intel Xeon).", "r²SCAN relaxation, 128 runs (168 atoms): 111 to 1,016 s each on 16 vCPUs (AMD EPYC, Intel Xeon).", "HSE06 single point, 4 runs (168 atoms): 385 to 671 s each on 16 vCPUs (AMD EPYC, Intel Xeon)."]}